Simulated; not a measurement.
{"formula": "NiTcI6", "space_group": "P-31m", "property": "altermagnetism and spin splitting", "method": {"name": "r²SCAN+U+rVV10 (U = 2.4 eV on Ni)", "program": "dft", "known_error": "Its classing of a given order agreed with a second analysis for all 137 antiferromagnets in our tests, so it is as sure as the calculated order and structure."}, "notes": ["The values leave out spin–orbit coupling.", "The remaining notes are on the crystal's structure and ground state.", "With spin–orbit coupling a gap in r²SCAN+U+rVV10 is usually too narrow, so it needn't be nearer the real one than the gap without.", "r²SCAN+U+rVV10 can choose the wrong magnetic order, or give one to a crystal that really has none."], "caution": "The crystal's structure or ground state is in some doubt; see the notes after the results.", "values": {"is_altermagnet": false, "largest_spin_moment_within_a_sphere_μB": 2.26}, "structure": {"cell": {"a": 6.997, "c": 6.582}, "sites": [["Ni", "1a", 0, 0, 0], ["Tc", "1b", 0, 0, 0.5], ["I", "6k", 0.3132, 0, 0.2524]], "relaxed_in": "r²SCAN+U+rVV10 (U = 2.4 eV on Ni)", "starting_structure": "a calculated one from the Alexandria database"}, "ground_state": {"method": "r²SCAN+U+rVV10", "program": "dft", "energy_above_hull_meV_per_atom": 21, "magnetic_order": "antiferromagnetic"}, "notes_on_the_results": {"notes": ["In the calculated order, spins are opposed in all of the Ni–Tc pairs at 3.29 Å. The real crystal's pattern can be another.", "It isn't an altermagnet, since a translation takes one spin's atoms to the other's, which makes the two spins' bands the same at every k-point. None of the orders that were searched is one.", "The remaining notes are on the crystal's structure and ground state.", "The crystal's relaxation began in space group C2/m with 8 atoms in the primitive cell, and ended within 0.03 Å of the higher symmetry of space group P-31m.", "The ground state's band edges weren't searched for again with spin–orbit coupling, so its gap with that may be too wide.", "The crystal has moments on Tc, which has no U, and in our tests on such compounds the gap in r²SCAN+U+rVV10 was typically a third of HSE06's."]}}